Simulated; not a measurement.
{"formula": "Mg4In7Ga", "space_group": "P-1", "property": "relaxed structure and formation energy", "method": {"name": "r²SCAN", "program": "dft", "known_error": "On alloys and other crystals with few anions or none in our tests, it missed measured formation enthalpies by 0.05 eV per atom and volumes by 1.5% on average. Its competing phases and elements may have used any of our builds. Put on one zero, their energies agreed within 0.13 meV per atom in nine of ten, but about one magnetic run in fifty ended in another state."}, "notes": ["The hull is built from a list of measured and predicted phases of these elements, in the same method. Most of those were relaxed by a learned potential and then loosely by DFT, which in a few left the potential's cell as it was.", "The states at the Fermi level are averaged over about 0.1 eV.", "A label such as Mg1 counts that element's sites, in the structure's order.", "The crystal's structure is within 0.1 Å of space group C2/m.", "The formation energy is relative to hcp Mg, tetragonal In and α-Ga.", "Our list of phases has no other structure of this formula, so none was compared."], "values": {"formation_energy_eV_per_atom": -0.067, "energy_above_hull_meV_per_atom": 48, "cohesive_energy_eV_per_atom": 2.27, "band_gap_eV": 0.0, "states_at_fermi_level_per_eV_per_atom": 0.37, "unenhanced_sommerfeld_coefficient_mJ_per_K2_per_mol_of_atoms": 0.88, "density_g_per_cm3": 5.79, "volume_Å3_per_atom": 23.21, "magnetic_order": "none", "dimensions_of_bonding": 3, "is_polar": false, "nearest_neighbours_Å": {"Mg–Ga": 3.07, "In–In": 3.13, "Mg–In": 3.13}, "neighbours": {"Mg1": "2 Ga at 3.07 and 3.09 Å, 9 In at 3.13 to 3.28 Å and 1 Mg at 3.34 Å [cuboctahedron]", "Mg2": "9 In at 3.13 to 3.27 Å and 3 Mg (1 at 3.25, 1 at 3.27 and 1 at 3.34 Å) [cuboctahedron]", "In1 and In4": "6 Mg at 3.13 to 3.28 Å and 6 In at 3.16 to 3.29 Å [cuboctahedron]", "In2": "6 In at 3.16 to 3.29 Å, 5 Mg at 3.18 to 3.27 Å and 1 Ga at 3.22 Å [cuboctahedron]", "In3": "4 Mg (1 at 3.13, 2 at 3.17 and 1 at 3.18 Å), 5 In at 3.13 to 3.28 Å and 3 Ga (1 at 3.15, 1 at 3.21 and 1 at 3.22 Å) [cuboctahedron]", "Ga": "4 Mg (2 at 3.07 and 2 at 3.09 Å) and 8 In (2 at 3.15, 2 at 3.21 and 4 at 3.22 Å) [cuboctahedron]"}, "lowest_mixture_of_other_formulas": [{"formula": "Mg2In5", "space_group": "P4/mbm", "share_of_atoms": 0.5, "formation_energy_eV_per_atom": -0.096, "structure_is_by_analogy": true}, {"formula": "Mg3In4", "space_group": "Cmmm", "share_of_atoms": 0.25, "formation_energy_eV_per_atom": -0.123, "structure_is_by_analogy": true}, {"formula": "MgInGa", "space_group": "F-43m", "share_of_atoms": 0.25, "formation_energy_eV_per_atom": -0.144, "structure_is_from": "Alexandria"}], "energy_above_that_mixture_meV_per_atom": 48}, "structure": {"cell": {"a": 4.448, "b": 5.541, "c": 12.574, "alpha": 90.1, "beta": 99.86, "gamma": 113.78}, "sites": [["Mg", "2i", 0.004, 0.3507, 0.656], ["Mg", "2i", 0.254, 0.5944, 0.9148], ["In", "1a", 0, 0, 0], ["In", "2i", 0.2478, 0.2394, 0.2542], ["In", "2i", 0.2548, 0.9271, 0.5822], ["In", "2i", 0.4876, 0.809, 0.1672], ["Ga", "1h", 0.5, 0.5, 0.5]], "relaxed_in": "r²SCAN", "before_relaxation": {"source": "a calculated one from the Alexandria database", "space_group": "P-1", "cell": {"a": 4.613, "b": 5.638, "c": 12.398, "alpha": 91.45, "beta": 99.78, "gamma": 113.74}, "sites": [["Mg", "2i", 0.0065, 0.3505, 0.6597], ["Mg", "2i", 0.2545, 0.5957, 0.9145], ["In", "1a", 0, 0, 0], ["In", "2i", 0.2491, 0.2389, 0.2554], ["In", "2i", 0.2554, 0.9274, 0.5818], ["In", "2i", 0.4816, 0.8, 0.1654], ["Ga", "1h", 0.5, 0.5, 0.5]]}}, "notes_on_the_results": {"notes": ["DFT reaches this structure both by itself and after a learned potential has taken the relaxation's first steps. No distortion of lower symmetry was looked for, except any that an order of spins or orbitals brings, so the crystal may be unstable against one.", "The relaxed crystal is itself among the listed phases, one from Alexandria.", "No moments survive from a start with parallel spins."]}, "run_times": {"relaxation_and_ground_state": ["The learned potential PET-MAD, first guess at the structure, which DFT may not use (12 atoms): 16 s on 4 vCPUs (Intel Xeon).", "r²SCAN single point, 2 runs (12 atoms, spin-polarised): 22 s (32 k-points) and 29 s (40 k-points) on 4 vCPUs (AMD EPYC).", "r²SCAN single point, 2 runs (12 atoms, 140 k-points, light settings): 7 s and 12 s (spin-polarised) on 16 vCPUs (AMD EPYC).", "r²SCAN relaxation, 4 runs (12 atoms): from 12 s (60 k-points, 7 steps) to 41 s (160 k-points, 12 steps) on 16 vCPUs (AMD EPYC), summing to 1.8 min.", "r²SCAN single point with band energies (12 atoms, 189 k-points, bands at 448 k-points): 26 s on 16 vCPUs (AMD EPYC).", "Together these used 44 vCPU-minutes."]}}